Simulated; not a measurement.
{"formula": "NbAs", "space_group": "P-6m2", "property": "shifts of the vibrations at Γ with pressure", "method": {"name": "harmonic modes at Γ, from force constants by perturbation theory in r²SCAN, in cells with 2% less and more volume, with the shape and atoms relaxed", "program": "The DFT code, with our own scripts for the modes and their slopes", "known_error": "In our only test on a metal, Sb, the slope was nearly twice the measured one, while in 14 insulators without moments, half of 62 measured slopes, all under 10 cm⁻¹ per GPa, were met within 0.4."}, "notes": ["A Grüneisen parameter is −d ln ν/d ln V, and a slope is that times the frequency over the bulk modulus, both at zero pressure and 0 K.", "In our tests on 20 non-magnetic metals in r²SCAN, 1.5 times the k-points along each axis changed the highest line's Grüneisen parameter by 3% or less in 18, and by 10 and 14% in the other two.", "In our tests, two codes' Grüneisen parameters differed by up to 0.15 for lines above 170 cm⁻¹, and mostly by up to 0.4 for those from 90 to 150, and none under 90 was compared.", "The k-points can move a metal's low modes far: in our tests a denser mesh raised one by half in one metal, and made a large imaginary one real in another."], "caution": "Some of these results are doubtful; see the notes after them.", "values": {"highest_mode_slope_cm-1_per_GPa": 2.0, "highest_mode_gruneisen_parameter": 1.26, "least_gruneisen_parameter_of_modes_from_50_cm-1": 1.26, "modes": [{"frequency_cm-1": 246, "symmetry": "A2″", "allowed_in": "infrared", "gruneisen_parameter": 2.21, "slope_cm-1_per_GPa": 3.3, "kinetic_energy_and_motion": "As 55%, Nb 45%"}, {"frequency_cm-1": 265, "symmetry": "E′", "allowed_in": "Raman and infrared", "gruneisen_parameter": 1.26, "slope_cm-1_per_GPa": 2.0, "kinetic_energy_and_motion": "As 55%, Nb 45%"}], "bulk_modulus_GPa": 163, "percent_change_of_axes_for_1_percent_of_volume": {"a": 0.43, "c": 0.14}}, "measured": ["Measured on NbAs (tetragonal, I41md): bulk modulus 179.6 GPa (powder, 300 K, high-pressure XRD).", "Measured on NbAs (tetragonal, I41md): bulk modulus 180 GPa (high-pressure XRD)."], "structure": {"cell": {"a": 3.427, "c": 3.461}, "sites": [["Nb", "1a", 0, 0, 0], ["As", "1d", "1/3", "2/3", 0.5]], "relaxed_in": "r²SCAN", "starting_structure": "a calculated one from the Alexandria database"}, "ground_state": {"method": "r²SCAN", "program": "dft", "energy_above_hull_meV_per_atom": 6, "magnetic_order": "none"}, "notes_on_the_results": {"notes": ["If it's really a metal, free electrons largely hide the infrared lines.", "A separate calculation of its harmonic spectrum, by frozen waves, found no imaginary mode at its own wavevectors.", "The remaining notes are on the crystal's structure and ground state.", "The crystal lies 6 meV per atom above another structure of this formula, a measured one (COD 1537320) in space group I4_1md."]}, "run_times": {"this_property": ["r²SCAN relaxation in a fixed cell, 5 runs (2 atoms, 19×19×19 k-mesh, 1 step): 13 to 16 s each on 4 vCPUs (AMD EPYC), summing to 72 s.", "r²SCAN DFPT Γ-point phonons with their ground state, 3 runs (2 atoms, 19×19×19 k-mesh): 90 s to 1.9 min each on 16 vCPUs (AMD EPYC), summing to 5.2 min.", "Together these used 88 vCPU-minutes."]}}